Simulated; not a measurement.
{"material": "ZrO2 with Ba on 3.12% of the cation sites and compensating vacancies on 1.56% of the O sites, as a (111) film at -3% biaxial strain", "series": ["Fluorite oxides with 1 Ba on cation sites and 1 anion vacancy, in a cell of 32 formula units, as a (111) film at -3% strain: the host changes", "ZrO2 with 1 X on cation sites and 1 anion vacancy, in a cell of 32 formula units, as a (111) film at -3% strain: the element X changes", "ZrO2 with 1 Ba on cation sites and 1 anion vacancy, in a cell of 32 formula units, as a (111) film: the strain changes"], "method": "Plane-wave PAW DFT in our DFT code, with static nuclei, in a neutral periodic cell of 32 formula units, Zr31BaO63. Structures were searched with the learned potential PET-MAD, which also proposed the steps, and relaxed on r²SCAN+rVV10's forces at the k-point (¼, ¼, ¼). Values in r²SCAN, PBEsol and LDA are each relaxed again in that functional, on its own lattice, and HSE06's are single points on the r²SCAN+rVV10 structures. Energies, gaps and charges are taken on four k-points that include Γ, after a search for lower electronic states, which also tries spin in the main method, and in the others if the gap is narrow. A gap is between the last filled and the first empty level there, a defect's included. The smooth cutoff is centred at 570 eV, or 510 eV in HSE06. The film is a bulk cell with no surfaces, whose plane is held at this strain from the same composition's stress-free polar phase (positive is tensile). It can stretch and shear out of that plane. The polar phase's long axis is a, its polar and spacer layers alternate along b, and its polar axis is c. Space groups are those of the pure oxides. Each phase was tested for a plateau by relaxing its atoms further, towards 0.001 eV/Å, and then its cell if they moved, and any fall of over 0.5 meV per formula unit was kept. The cations are in one fixed quasi-random arrangement. Coordinations are Hoppe's effective ones, with their weighted bond lengths. PET-MAD tried each compensating vacancy or guest anion on each site in turn, separately in each stress-free phase. The search for the tetragonal phase leans against forms in which Hf and Zr lose their eighth bond, and of two searches for a sevenfold phase, one that keeps it whole is preferred to one that half collapses. Each rival phase is clamped to the same plane, in the lowest of the orientations that fit it best. The polar phase has the film's named orientation, and is listed again in its own lowest one, which is the fair match for its rivals. Lattices are in the first one's axes. The orientations that are tried follow the pure phase's shape and symmetry, so with dopants or vacancies an untried one can lie lower. The other methods keep the main one's orientations, which needn't be their lowest, as the functionals differ in how far they favour a denser one. A phase that wasn't found may last in an orientation that fits less well. Two cells' levels are lined up by the mean electrostatic potential at their O atoms. There is no vibrational, surface or interface energy.", "known_errors": ["The checks against measurements give mean differences, for r²SCAN+rVV10 unless another method is named. Our marks were set beforehand. A value's is in brackets, and changes between compositions or stresses have to be within 50% of their size, with 80% going the right way.", "The polar phase's lattice constants, against measured ones of HfO2 with Ce, Y or Zr and of ZrO2: 0.6% off on 16 values (mark 1%). This met our marks.", "The HSE06 gap, against a film of Hf0.5Zr0.5O2: 6% too high on 1 value (mark 10%). This met our marks.", "The tetragonal phase's energy over the monoclinic's at 0 K, against the heats of that change in hot HfO2 and ZrO2: 28% too high on 2 values (mark 30%); the change is 98% off. This missed our marks.", "Whether the dopants with which one lab found a high remanent polarisation (Y, La, Sr, Ba, Nd, Sm and Er) favour polar over monoclinic HfO2, at 6.25%, more than those with a low one (Al, Ga, In, Mg, Co and Ni): 42 of 42 pairs go the right way. This met our marks. The order within either group wasn't tested.", "Which way HfO2's phases move with more Y, Sr, Ba, Mg or Ce, against experiment: 5 of 6 go the right way. This met our marks. The wrong one is Mg's.", "Other dopants weren't checked, nor the effects of vacancies or strain.", "VASP's r²SCAN+rVV10 differs by 6% on 23 energies (of 36 meV per formula unit on average).", "In undoped crystals, on 33 energies (of 47 meV per formula unit on average), the differences from the RPA are 6% for r²SCAN+rVV10, 33% for r²SCAN, 13% for PBEsol, 35% for LDA and 50% for HSE06.", "A doped cell's stress-free phases are searched twice, the second time harder. So a lower form may remain.", "Another quasi-random arrangement of the dopants changed 84 energies between phases by 24% on average, and 28 meV per formula unit at most."], "doubts": ["Some of these results are doubtful; see the notes after them."], "phases": {"polar orthorhombic (Pca2₁)": {"search": "PET-MAD relaxed 17 starts, of which 17 kept this phase, and r²SCAN+rVV10 refined 1.", "lowest_sites_found": [{"what": "anion vacancy", "bonded_sites": ["Ba", "Zr", "Zr"], "nearest_dopant_A": 2.1}]}, "monoclinic (P2₁/c)": {"search": "PET-MAD relaxed 2 starts, of which 0 kept this phase, and r²SCAN+rVV10 refined 1.", "not_found": "In r²SCAN+rVV10 it relaxed to a structure nearer to the tetragonal phase. It ended 0.35 Å rms from the pure tetragonal phase, with 2 atoms over 0.7 Å from its sites, and 39% of the way to the monoclinic phase. That end lies at -20.2 meV per formula unit from the polar phase."}, "antipolar orthorhombic (Pbca)": {"search": "PET-MAD relaxed 18 starts, of which 18 kept this phase, and r²SCAN+rVV10 refined 2.", "lowest_sites_found": [{"what": "anion vacancy", "bonded_sites": ["Ba", "Zr", "Zr"], "nearest_dopant_A": 2.0}]}, "tetragonal (P4₂/nmc)": {"search": "PET-MAD relaxed 27 starts, of which 27 kept this phase, and r²SCAN+rVV10 refined 3.", "lowest_sites_found": [{"what": "anion vacancy", "bonded_sites": ["Ba", "Zr", "Zr"], "nearest_dopant_A": 2.0}]}, "best-oriented polar": {"search": "PET-MAD relaxed 21 starts, of which 19 kept this phase, and r²SCAN+rVV10 refined 2."}, "non-polar orthorhombic (Pbcn)": {"not_found": "It wasn't found without stress, so it wasn't tried as a film."}}, "notes_on_the_results": {"doubts": ["The cell that is listed as tetragonal is so only on average. It has distorted with the cell's own period, and only 22% of the Hf and Zr that could have eight bonds keep them. An undistorted tetragonal phase would lie higher."]}, "run_times": ["one phase's search with PET-MAD, and its r²SCAN+rVV10 relaxations in our DFT code, 5 runs (95 atoms): 400 to 1,063 s each on 4 vCPUs (AMD EPYC).", "one phase's search with PET-MAD, and its r²SCAN+rVV10 relaxations in our DFT code, 5 runs (95 atoms): 561 to 2,059 s each on 8 vCPUs (AMD EPYC).", "tighter r²SCAN+rVV10 relaxations of the phases in our DFT code, 5 runs (95 atoms): 47 to 118 s each on 8 vCPUs (AMD EPYC, Intel Xeon).", "one phase's r²SCAN+rVV10 relaxations in our DFT code as a clamped film, with starts and steps from PET-MAD, 5 runs (95 atoms): 223 to 405 s each on 8 vCPUs (AMD EPYC, Intel Xeon).", "r²SCAN+rVV10 single points in our DFT code, with a search for lower electronic states and Bader charges (95 atoms): 1,134 s on 8 vCPUs (AMD EPYC).", "the phases, bands and saddle relaxed again in r²SCAN, in our DFT code, with steps from PET-MAD (95 atoms): 1,003 s on 8 vCPUs (Intel Xeon).", "tighter r²SCAN relaxations of the phases in our DFT code (95 atoms): 241 s on 8 vCPUs (Intel Xeon).", "r²SCAN single points in our DFT code, with a search for lower electronic states (95 atoms): 880 s on 8 vCPUs (Intel Xeon).", "the phases, bands and saddle relaxed again in PBEsol, in our DFT code, with steps from PET-MAD (95 atoms): 573 s on 8 vCPUs (Intel Xeon).", "tighter PBEsol relaxations of the phases in our DFT code (95 atoms): 432 s on 8 vCPUs (Intel Xeon).", "PBEsol single points in our DFT code, with a search for lower electronic states (95 atoms): 173 s on 8 vCPUs (Intel Xeon).", "the phases, bands and saddle relaxed again in LDA, in our DFT code, with steps from PET-MAD (95 atoms): 1,362 s on 8 vCPUs (Intel Xeon).", "tighter LDA relaxations of the phases in our DFT code (95 atoms): 187 s on 8 vCPUs (Intel Xeon).", "LDA single points in our DFT code, with a search for lower electronic states (95 atoms): 137 s on 8 vCPUs (Intel Xeon).", "HSE06 single points in our DFT code, with a search for lower electronic states (95 atoms): 1,413 s on 16 vCPUs (AMD EPYC).", "HSE06 single points in our DFT code, with a search for lower electronic states (95 atoms): 18 s on one H100."]}